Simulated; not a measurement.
{"formula": "Zr6Bi2P", "space_group": "P-62m", "property": "electron–phonon coupling and superconductivity", "method": {"name": "Harmonic phonons and their coupling to the electrons by linear response in PBEsol, with spin–orbit coupling, and then the isotropic Eliashberg equations, with an assumed μ* of 0.13, the conventional value (arXiv:cond-mat/9604124), which we take at the phonons' root mean square energy", "program": "dft", "known_error": "In our tests on 11 heavy superconductors it gave 0.4 to 3.4 times the measured transition temperatures, and typically 0.8 times."}, "notes": ["The mesh of phonons stands for a supercell 11 Å wide. The electrons' smearing of 0.4 eV, with which the phonons were calculated, can hide a weak charge-density wave. For the sums over the Fermi surface, the phonons and their coupling were interpolated onto a much denser mesh.", "Our own script gets the gap at 0 K, which is Δ and not 2Δ, from the isotropic transition by Mitrović's fit, the coherence length from that gap, and the penetration depth from λ and the plasma energy, as means over directions for a crystal without defects.", "It's in PBEsol since we don't run r²SCAN's linear response with spin–orbit coupling."], "caution": "Some of these results are doubtful; see the notes after them.", "structure": {"cell": {"a": 7.711, "c": 3.864}, "sites": [["Zr", "3f", 0.2376, 0, 0], ["Zr", "3g", 0.625, 0, 0.5], ["Bi", "2c", "1/3", "2/3", 0], ["P", "1b", 0, 0, 0.5]], "relaxed_in": "r²SCAN", "starting_structure": "a calculated one from the Open Quantum Materials Database"}, "values": {"electron_phonon_coupling_lambda": 0.63, "lambda_by_the_element_that_moves": {"Zr": 0.41, "Bi": 0.17, "P": 0.04}, "three_lowest_branches_share_of_lambda_percent": 22, "most_strongly_coupled_share_of_the_zone_that_gives_half_of_lambda_percent": 40, "superconducting_temperature_K": 2.8, "superconducting_temperature_at_other_mu_star_K": {"0.10": 4.0, "0.16": 1.8}, "superconducting_temperature_anisotropic_K": 2.9, "superconducting_temperature_by_mcmillans_formula_K": 3.1, "superconducting_temperature_by_allen_and_dynes_formula_K": 3.2, "superconducting_gap_meV": 0.42, "gap_spread_percent": 30, "london_penetration_depth_nm": 120, "coherence_length_nm": 67, "sommerfeld_coefficient_with_phonon_enhancement_mJ_per_K2_per_mol_of_formula_units": 28, "states_of_both_spins_at_fermi_level_per_eV_per_atom": 0.8, "plasma_energy_eV": 2.2, "root_mean_square_fermi_speed_1e6_m_per_s": 0.22, "coupling_weighted_logarithmic_mean_phonon_energy_meV": 14, "coupling_weighted_root_mean_square_phonon_energy_meV": 18, "lambda_times_mean_square_phonon_energy_meV2": 200, "phonon_energy_below_which_half_of_lambda_lies_meV": 16, "highest_phonon_energy_meV": 52}, "ground_state": {"method": "r²SCAN", "program": "dft", "energy_above_hull_meV_per_atom": 0, "magnetic_order": "none"}, "notes_on_the_results": {"notes": ["The values aren't for the structure given, but for the one to which it relaxes again in PBEsol without spin–orbit coupling, where its volume is 3.0% smaller.", "The anisotropic transition temperature is from equations that let the gap vary over the Fermi surface, and follow the density of states away from the Fermi level. At a quarter of that temperature, the middle 90% of the states at the Fermi level have gaps of 0.36 to 0.50 meV, a spread of 30% of their mean.", "With an eighth of the points on the mesh for the Fermi surface, λ comes out within 1%, and the transition within 0.1 K. The full mesh's density of states is within 3% of the converged one. The phonons' own mesh wasn't refined. At q = (0, 0, 0.5) and q = (0.5, 0, 0.5) in the reciprocal axes of the cell that is given, where a distortion would double the primitive cell, the phonons are merely interpolated, so an instability there could be missed."]}, "run_times": {"this_property": ["PBEsol single point, 2 runs (9 atoms): 7 s (54 k-points) and 17 s (637 k-points) on 4 vCPUs (Intel Xeon).", "PBEsol relaxation (9 atoms, 250 k-points, 6 steps): 18 s on 4 vCPUs (Intel Xeon).", "PBEsol+SOC DFPT electron–phonon coupling with its ground state, Boltzmann resistivity and Eliashberg equations (9 atoms, 324 k-points, 12-point q-mesh, 6,144-point fine k- and q-mesh): 32 min on 60 vCPUs (Intel Xeon).", "Together these used 32 vCPU-hours."]}}